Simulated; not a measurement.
{"formula": "Li2FeBr4", "space_group": "Cmmm", "property": "refractive index and optical absorption", "method": {"name": "r²SCAN+U by independent particles, moved to HSE06's gap, without excitons, local fields, phonons or spin–orbit coupling", "program": "dft", "known_error": "We have no test on magnets, and in our tests on 54 other crystals with direct gaps over 1.2 eV, it missed the refractive index measured below the gap by 3% on average."}, "notes": ["Those differ slightly, which adds to the error of any difference between the runs, and can by itself fail a check.", "In a magnet one shift for all transitions is crude, and those within an ion's own shell, which colour many such crystals, are missing.", "The onsets share the error of HSE06's gap. In our tests on 44 magnetic insulators of 3d metals, HSE06 missed the measured gap, mostly an edge of absorption, by 0.7 eV on average, and was usually too wide.", "The remaining notes are on the crystal's structure and ground state.", "In our tests on five chlorides and bromides, the gap in r²SCAN with a U was up to 1.5 eV too narrow.", "r²SCAN+U can choose the wrong magnetic order, or give one to a crystal that really has none."], "values": {"refractive_index_at_long_wavelengths": 1.89, "electronic_permittivity": 3.56, "refractive_index_at_589_nm": 1.93, "refractive_index_at_589_nm_by_polarisation": {"along a": 1.91, "along b": 1.95, "along c": 1.94}, "birefringence_at_long_wavelengths": 0.034, "birefringence_at_589_nm": 0.041, "abbe_number": 28, "onset_of_direct_absorption_at_1_per_μm_eV": 3.92, "onset_above_band_gap_eV": 0.05, "onset_of_direct_absorption_at_10_per_μm_eV": 4.78, "direct_absorption_at_589_nm_per_μm": 0, "efficiency_of_an_ideal_solar_cell_0.5_μm_thick_by_direct_absorption_percent": 0.1}, "structure": {"cell": {"a": 7.832, "b": 10.814, "c": 3.877}, "sites": [["Li", "4e", 0.25, 0.25, 0], ["Fe", "2c", 0.5, 0, 0.5], ["Br", "4g", 0.2649, 0, 0], ["Br", "4j", 0, 0.2579, 0.5]], "relaxed_in": "r²SCAN+U (U = 2.5 eV on Fe)", "starting_structure": "a calculated one from the Materials Project"}, "ground_state": {"method": "r²SCAN+U", "program": "dft", "energy_above_hull_meV_per_atom": 2, "magnetic_order": "antiferromagnetic"}, "notes_on_the_results": {"notes": ["Every transition is moved up by 0.48 eV, which makes the least direct gap 3.92 eV, as in HSE06. The band gap in HSE06 is 3.86 eV, and without phonons nothing is absorbed between the two. The spectrum's run in the DFT code moved the transitions down by 0.15 eV, and our own script moved them from there to HSE06's direct gap, keeping their dipoles and finding the change in ε₁ by the Kramers–Kronig relation.", "The transition across r²SCAN+U's least direct gap is forbidden or nearly so: its Kane energy 2|p|²/m is under 0.01 eV. The first transition at that point whose mean Kane energy is 1 eV or more lies 0.65 eV higher.", "Some polarisation reaches 1 per μm at 3.92 eV, and at 4.21 eV all of them do, a spread of 0.29 eV. By axis, it is first reached at 4.20 eV along a, 3.92 eV along b and 3.92 eV along c. In between, the strongest absorption falls back to 0.97 per μm, at 4.18 eV.", "Up to 11 eV, the mean ε₂, smoothed, has 5 peaks, of which the lowest in energy and the most prominent are 0.36 at 4.0 eV, 1.5 at 6.3 eV, 6.5 at 9.1 eV and 6.4 at 10.2 eV.", "The mean indices, the absorption, its onsets and the efficiency are from n and k averaged over the three principal polarisations, whose permittivities are the eigenvalues of the complex tensor. The electronic permittivity is the mean of those eigenvalues in the static limit, and so needn't be the mean index squared."]}, "run_times": {"this_property": ["HSE06 single point with band energies (14 atoms, 20 k-points, bands at 11 k-points, spin-polarised): 27 s on 16 vCPUs (AMD EPYC).", "PBEsol+U single point, 2 runs (14 atoms, 8 k-points, spin-polarised): 6 s each on 4 vCPUs (AMD EPYC).", "PBEsol+U search for the lowest filling of the orbitals (14 atoms, 8 k-points, spin-polarised, light settings): 85 s on 4 vCPUs (AMD EPYC).", "HSE06 single point with band energies, 2 runs (14 atoms, 20 k-points, bands at 11 k-points, spin-polarised): 3.3 to 3.9 min each on 16 vCPUs.", "r²SCAN+U single point with independent-particle optics, 2 runs (14 atoms, 120 k-points, spin-polarised): 16 s (1 k-point for the optics, 38 empty bands) and 5.3 min (71 empty bands) on 16 vCPUs (AMD EPYC).", "Together these used 3.6 vCPU-hours.", "Of these, the runs added for a hybrid functional (methods run: HSE06, PBEsol+U) used 2.2 vCPU-hours.", "Of these, the runs added for an absorption spectrum (methods run: r²SCAN+U) used 89 vCPU-minutes.", "A calculation may also rest on runs that weren't added for it."]}}